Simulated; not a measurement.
{"property": "adsorption energy", "adsorbate": "Si2Cl6", "adsorbate_name": "hexachlorodisilane", "adsorbate_formula": "Cl6Si2", "surface": "α-quartz SiO₂(0001) with 9.7 geminal silanols per nm²", "series": ["Adsorption of Si2Cl6 on hydroxylated SiO₂, changing its form and face"], "definition": "The energy of the slab with one adsorbate, less those of the relaxed clean slab and the free adsorbate, so that a negative one means binding. It has no zero-point, thermal or spin–orbit term.", "method": "Plane-wave PAW DFT, with a dipole correction and Gaussian smearing of 0.01 eV, extrapolated to none. r²SCAN+rVV10 relaxed the slabs at a cutoff of 570 eV with the Γ point. rev-vdW-DF2, RPBE-D3, HSE06-D3 and ωB97M-V are self-consistent single points on those structures, at 510 eV (570 for ωB97M-V). D3 is the dftd3 library's, with zero damping for RPBE and Becke–Johnson damping for HSE06. The free adsorbate is in a box, at Γ. The DFT code's cutoffs are the middle of a smooth edge, and its single points have its search for lower electronic states. The slab's runs have no spin, and that with the adsorbate was tested for a magnetic state.", "slab": "The slab was cut from the bulk crystal, with five planes of Si. Its lowest layers are held at the bulk's places, and their cut bonds are capped with OH. Its top was annealed with the learned potential PET-MAD-S 1.6, and r²SCAN+rVV10 then chose among several forms. Its cell has 35 Si, 84 O and 28 H, and one adsorbate on one side, which is 0.70 per nm².", "search": "The learned potential PET-MAD with D3 and another learned potential proposed poses from 240 starts and 48 further moves. DFT took a few steps in 10 trials, and went on to relax 4. The search was for the whole molecule, and didn't look for its reactions, whose products may lie much lower. Starts were put in contact, so a barrier may lie between the gas and a structure here.", "known_errors": "Against 14 measured energies of small molecules on hydroxylated silica, r²SCAN+rVV10 failed our check. It missed them by 0.51 eV on average (95% of their mean), mostly binding too strongly, and changes between like cases by 0.30 eV (326%). The other methods' errors in the energies were 83% in rev-vdW-DF2, 78% in RPBE-D3, 101% in HSE06-D3 and 93% in ωB97M-V. All but one of those cases set a powder against the best site of a small patch of glass, which has deep hollows and strained Si. They leave out additions across a Si–O bond, by a rule made after the first results. On quartz, the one crystal, r²SCAN+rVV10's error was 5%. None of those adsorbates had Cl or Si. In 76 adsorptions of molecules on silicon and, less often, its oxide and nitride, mostly weak ones, the mean differences from our values corrected to CCSD(T) were 8% (0.05 eV) for r²SCAN+rVV10, 10% for rev-vdW-DF2, 12% for ωB97M-V, 15% for RPBE-D3 and 17% for HSE06-D3. In 70 random cases, two searches that were at least as thorough as this one differed by over 0.05 eV in five (by up to 1.2 eV, or about 50%), and in a sixth only one of them found a minimum with the molecule whole. So a lower structure is missed in a few per cent or more. In 25 cases, 1.3 to 2 times the area moved the energy by 0.02 eV on average (1%), and 0.19 at most. In 27 cases on nine crystalline faces, a slab half as thick again moved it by 0.01 eV on average (1%) and 0.08 at most, but on rutile TiO₂(110) the thickness moved it by up to 0.3 eV (12%).", "adsorption_energy_eV": {"r²SCAN+rVV10": -0.55, "rev-vdW-DF2": -0.43, "RPBE-D3": -0.42, "HSE06-D3": -0.58, "ωB97M-V": -0.59}, "agreement": "The 5 functionals agree on the sign. They span 0.17 eV, or 31% of r²SCAN+rVV10's value.", "log10_of_the_desorption_rate_per_s": {"about": "Only an estimate, which takes the binding energy for the barrier. Its prefactor of 1e16 per second is assumed, and could be off by two or three powers of ten. Each 0.1 eV of error in the energy is about another, and r²SCAN+rVV10 mostly binds too strongly, so the true rate is probably higher, and may lie outside the range. A reaction may come first.", "150 °C": {"r²SCAN+rVV10": 9, "range_over_the_functionals": [9, 11]}, "300 °C": {"r²SCAN+rVV10": 11, "range_over_the_functionals": [11, 12]}}, "in_r²SCAN+rVV10": {"geometry": {"about": "A bond here is a distance within 0.4 Å of the sum of two covalent radii, or 0.3 Å with H.", "binding": "No atom of it is within bonding distance of the surface, and it has no ordinary hydrogen bond.", "pair_that_comes_nearest_to_a_bond_ang": {"adsorbate Cl to surface Si": 3.69}, "height_of_its_lowest_Cl_over_the_outermost_O_ang": 2.06, "its_most_changed_bonds_free_and_adsorbed_ang": {"Si–Si": [[2.327, 2.346]], "Si–Cl": [[2.033, 2.04], [2.033, 2.039], [2.034, 2.036], [2.034, 2.034]]}, "largest_move_in_the_slab_but_for_H_ang": {"O": 0.02}, "shortest_distance_to_its_periodic_images_ang": 7.58}, "parts_of_the_energy_eV": {"straining_the_slab": 0.0, "straining_the_adsorbate": 0.05, "joining_the_two_in_those_shapes": -0.6}, "rVV10's_term_within_the_whole_eV": -0.4, "bader_charges_e": {"net_on_the_adsorbate's_atoms": 0.02}, "dipole_of_the_free_adsorbate_debye": 0.0, "shift_of_the_vacuum_level_on_adsorption_eV": -0.03, "structure": {"about": "In Å, from the slab's nearest atom, with z along the outward normal.", "cell_ang": [[12.878, 0.0, 0.0], [-6.439, 11.153, 0.0], [0.0, 0.0, 30.0]], "adsorbate": ["Si 1.45 -1.87 3.34", "Cl 2.80 0.82 5.16", "Si 2.06 0.40 3.32", "Cl 3.54 0.77 1.96", "Cl 0.45 1.59 2.97", "Cl 0.72 -2.29 5.19", "Cl -0.01 -2.32 1.98", "Cl 3.11 -2.99 2.99"], "nearest_atoms_of_the_slab": ["H 0.00 0.00 0.00", "H 2.21 -2.81 -0.09", "H 3.69 3.20 0.03", "H 5.89 0.38 -0.09", "H 1.29 1.98 -0.08", "H 4.61 -1.58 0.04", "H 0.93 -4.76 0.03", "O 0.95 0.20 0.00", "H -2.38 -1.21 -0.08", "O -2.72 -2.97 0.02", "O 4.64 3.41 0.01", "O 2.62 -1.94 -0.28", "O 3.14 0.21 -1.48", "O 5.56 -1.38 0.03", "O 1.88 -4.57 0.02", "O -0.55 -2.97 -1.47", "O 1.71 2.84 -0.28", "O 6.29 1.25 -0.26", "O -1.97 -0.34 -0.27", "Si 1.89 -0.69 -1.00", "O -1.05 -5.12 -0.27", "Si -1.79 -3.88 -0.99"]}}, "orbital_levels_from_the_vacuum_eV": {"about": "A thin slab's edges differ from a thick crystal's, and may be those of either face. An empty level within 1.2 eV of the vacuum is left out.", "r²SCAN+rVV10": {"clean_slab_over_the_whole_zone": {"highest_filled": -8.37, "lowest_empty": -1.91}, "free_adsorbate": {"highest_filled": -7.79, "lowest_empty": -1.72}, "with_the_adsorbate_on_the_mesh": {"highest_filled": -7.91, "lowest_empty": -1.96, "shares_of_those_on_the_adsorbate": [0.98, 0.81]}}, "HSE06": {"clean_slab_over_the_whole_zone": {"highest_filled": -9.29, "lowest_empty": -1.64}, "free_adsorbate": {"highest_filled": -8.34, "lowest_empty": -1.53}, "with_the_adsorbate_on_the_mesh": {"highest_filled": -8.44, "lowest_empty": -1.71, "shares_of_those_on_the_adsorbate": [0.98, 0.82]}}}, "runs_below": "They are those on the slab with its adsorbate, and any that ran out of memory. The references' had like inputs, and are left out with their warnings. The first steps were stopped after six on purpose, which the DFT code can call a failure.", "run_times": ["relaxations with a learned potential, and not DFT (155 atoms): 54 s on one shared H100.", "search for poses with the learned potential PET-MAD-S 1.6.0 and D3 (155 atoms): 2,409 s on 16 vCPUs (AMD EPYC).", "r²SCAN+rVV10 first steps from several poses in the DFT code, 3 runs (155 atoms): 205 to 342 s each on 8 vCPUs (AMD EPYC).", "r²SCAN+rVV10 relaxation, 4 runs (155 atoms): 36 to 194 s each on 8 vCPUs (AMD EPYC).", "r²SCAN+rVV10 single point, 2 runs (155 atoms): 138 to 149 s each on 8 vCPUs (AMD EPYC).", "rev-vdW-DF2 and RPBE single points (155 atoms): 40 s on 8 vCPUs (AMD EPYC).", "HSE06 single point (155 atoms): 19 s on one H200.", "ωB97M-V single point (155 atoms): 26 s on one H200."]}